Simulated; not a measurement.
{"formula": "Ti2Ni3Zn", "space_group": "P4/mmm", "property": "orbital make-up of the electronic states", "method": {"name": "r²SCAN, with Löwdin's projections of the states", "program": "our DFT code", "known_error": "In our tests on 61 crystals, our DFT code and VASP agreed within 0.05 eV on a centre and 1 point on a share nine times in ten, but another choice of orbitals often changes a share by 10 to 60% of itself, and typically moves a centre by 0.1 eV, or by 0.3 for an early metal's d and 0.7 for a metal's p."}, "notes": ["Our DFT code projects the states on free atoms' orbitals, made orthogonal by Löwdin's method, and our own script averages over energy, so counts and shares are approximate.", "A shell's centre is the mean energy of the middle 80% of its filled states, over all its element's atoms, and its marks are the means around their 10% and 90% points. Its count includes its share of the bonds, so a formally empty shell has one too.", "In our tests against measurement (in arXiv:1505.05245 and arXiv:2007.11150), r²SCAN put the d states of Zn and Cd 1.6 to 3.2 eV too high.", "Energies are from the Fermi level, and states are counted down to −12 eV, or −17 for Ti 3d and Zn 3d. A shell may have gaps between its marks, so its centre is a mean and needn't be a level. Weight in a distant band can pull a mark far out, and the centre too.", "Densities of states are of both spins, and are converged to about 5%, except beside narrow peaks and in dips. Those at the Fermi level are averaged over about 0.1 eV, so beside a steep edge they take in its tail.", "The rest of the states lies in shells that aren't named, such as most elements' outer s, or in no orbital, as between the atoms. Most metals' empty p shells aren't projected on, so their neighbours' counts and shares take in part of that weight."], "caution": "The crystal's structure or ground state is in some doubt; see the notes after the results.", "structure": {"cell": {"a": 2.989, "c": 8.606}, "sites": [["Ti", "2g", 0, 0, 0.1748], ["Ni", "1c", 0.5, 0.5, 0], ["Ni", "2h", 0.5, 0.5, 0.3367], ["Zn", "1b", 0, 0, 0.5]], "relaxed_in": "r²SCAN", "starting_structure": "a calculated one from the Alexandria database"}, "values": {"filled_shells": {"Ti 3d": {"electrons_per_atom": 2.9, "centre_eV": -2.47, "lower_mark_eV": -4.3, "upper_mark_eV": -0.4}, "Ni 3d": {"electrons_per_atom": 8.8, "centre_eV": -2.46, "lower_mark_eV": -3.7, "upper_mark_eV": -1.3}, "Zn 3d": {"electrons_per_atom": 10.0, "centre_eV": -7.53, "lower_mark_eV": -7.8, "upper_mark_eV": -7.0}}, "states_at_the_fermi_level_per_eV_per_atom": 0.87, "mean_states_per_eV_per_atom_in_ranges_from_the_fermi_level": {"−1.5 to 0 eV": 0.63, "−0.3 to 0 eV": 0.79, "0 to 0.3 eV": 0.94, "0 to 1.5 eV": 1.01}, "shares_at_the_fermi_level_percent": {"Ti 3d": 47, "Ni 3d": 35, "the rest": 18}, "states_at_the_fermi_level_per_eV_per_atom_of_its_element": {"Ti 3d": 1.23, "Ni 3d": 0.6, "Zn 3d": 0.01}}, "ground_state": {"method": "r²SCAN", "program": "our DFT code", "energy_above_hull_meV_per_atom": 70, "magnetic_order": "antiferromagnetic", "kind_of_order_is_decided_in_this_method": false}, "notes_on_the_results": {"notes": ["Within 1.5 eV of the Fermi level the density of states, per eV and atom and averaged over about 0.1 eV, is highest (1.37) at +0.45 eV. Within 1.5 eV of the Fermi level it is lowest (0.44) at −1.20 eV.", "The remaining notes are on the crystal's structure and ground state.", "Another structure of this formula, one from Alexandria in space group P-3m1, lies 42 meV per atom below the crystal.", "The magnetic order is undecided, since the lowest states are too close to rank with confidence. Only some starts reach its moments, and DFT often gives such a metal moments that the real one lacks, so this one's may not be real."]}, "run_times": {"this_property": ["Our DFT code, r²SCAN single point with density of states, 2 runs (12 atoms, 2,048-point k-mesh for the density of states, spin-polarised): 58 s (1,183 k-points) and 65 s (324 k-points) on 16 vCPUs."]}}